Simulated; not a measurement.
{"formula": "Ti2AgAl", "space_group": "P4/mmm", "property": "orbital make-up of the electronic states", "method": {"name": "r²SCAN, with Löwdin's projections of the states", "program": "our DFT code", "known_error": "In our tests on 61 crystals, our DFT code and VASP agreed within 0.05 eV on a centre and 1 point on a share nine times in ten, but another choice of orbitals often changes a share by 10 to 60% of itself, and typically moves a centre by 0.1 eV, or by 0.3 for an early metal's d and 0.7 for a metal's p."}, "notes": ["Our DFT code projects the states on free atoms' orbitals, made orthogonal by Löwdin's method, and our own script averages over energy, so counts and shares are approximate.", "A shell's centre is the mean energy of the middle 80% of its filled states, over all its element's atoms, and its marks are the means around their 10% and 90% points. Its count includes its share of the bonds, so a formally empty shell has one too.", "Energies are from the Fermi level, and states are counted down to −12 eV, or −17 for Ti 3d and Al 3p. A shell may have gaps between its marks, so its centre is a mean and needn't be a level. Weight in a distant band can pull a mark far out, and the centre too.", "Densities of states are of both spins, and are converged to about 5%, except beside narrow peaks and in dips. Those at the Fermi level are averaged over about 0.1 eV, so beside a steep edge they take in its tail.", "The rest of the states lies in shells that aren't named, such as most elements' outer s, or in no orbital, as between the atoms. Most metals' empty p shells aren't projected on, so their neighbours' counts and shares take in part of that weight.", "The remaining notes are on the crystal's structure and ground state.", "r²SCAN can give a metal moments that are too large, or that the real one lacks, and can choose the wrong order."], "caution": "The crystal's structure or ground state is in some doubt; see the notes after the results.", "structure": {"cell": {"a": 2.854, "c": 8.147}, "sites": [["Ti", "2g", 0, 0, 0.258], ["Ag", "1c", 0.5, 0.5, 0], ["Al", "1d", 0.5, 0.5, 0.5]], "relaxed_in": "r²SCAN", "starting_structure": "a calculated one from the Alexandria database"}, "values": {"filled_shells": {"Ti 3d": {"electrons_per_atom": 3.0, "centre_eV": -1.52, "lower_mark_eV": -4.4, "upper_mark_eV": -0.3}, "Ag 4d": {"electrons_per_atom": 9.7, "centre_eV": -5.3, "lower_mark_eV": -6.2, "upper_mark_eV": -4.1}, "Al 3p": {"electrons_per_atom": 2.5, "centre_eV": -3.09, "lower_mark_eV": -6.6, "upper_mark_eV": -1.2}}, "states_at_the_fermi_level_per_eV_per_atom": 0.59, "mean_states_per_eV_per_atom_in_ranges_from_the_fermi_level": {"−1.5 to 0 eV": 0.71, "−0.3 to 0 eV": 0.62, "0 to 0.3 eV": 0.64, "0 to 1.5 eV": 0.87}, "shares_at_the_fermi_level_percent": {"Ti 3d": 78, "Al 3p": 6, "Ag 4d": 3, "the rest": 13}, "states_at_the_fermi_level_per_eV_per_atom_of_its_element": {"Ti 3d": 0.92, "Ag 4d": 0.072, "Al 3p": 0.14}}, "ground_state": {"method": "r²SCAN", "program": "our DFT code", "energy_above_hull_meV_per_atom": 51, "magnetic_order": "antiferromagnetic", "kind_of_order_is_decided_in_this_method": false}, "notes_on_the_results": {"notes": ["Within 1.5 eV of the Fermi level the density of states, per eV and atom and averaged over about 0.1 eV, is highest (1.21) at the upper end of that range. Within 1.5 eV of the Fermi level it is lowest (0.56) at +0.05 eV.", "The remaining notes are on the crystal's structure and ground state.", "The magnetic order is undecided, since the lowest states are too close to rank with confidence."]}, "run_times": {"this_property": ["Our DFT code, r²SCAN single point with density of states (8 atoms, 432 k-points, 2,116-point k-mesh for the density of states, spin-polarised): 17 s on 16 vCPUs (AMD EPYC)."]}}